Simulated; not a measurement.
{"formula": "CuInSeS", "space_group": "R3m", "property": "orbital make-up of the electronic states", "method": {"name": "r²SCAN, with Löwdin's projections of the states", "program": "our DFT code", "known_error": "In our tests on 61 crystals, our DFT code and VASP agreed within 0.05 eV on a centre and 1 point on a share nine times in ten, but another choice of orbitals often changes a share by 10 to 60% of itself, and typically moves a centre by 0.1 eV, or by 0.3 for an early metal's d and 0.7 for a metal's p."}, "notes": ["Our DFT code projects the states on free atoms' orbitals, made orthogonal by Löwdin's method, and our own script averages over energy, so counts and shares are approximate.", "A shell's centre is the mean energy of the middle 80% of its filled states, over all its element's atoms, and its marks are the means around their 10% and 90% points. Its count includes its share of the bonds, so a formally empty shell has one too.", "Energies are from the Fermi level, and states are counted down to −12 eV, or −17 for In 5s, In 5p, Se 4p and S 3p. A shell may have gaps between its marks, so its centre is a mean and needn't be a level. Weight in a distant band can pull a mark far out, and the centre too.", "Densities of states are of both spins, and are converged to about 5%, except beside narrow peaks and in dips. Those at the Fermi level are averaged over about 0.1 eV, so beside a steep edge they take in its tail.", "The rest of the states lies in shells that aren't named, such as most elements' outer s, or in no orbital, as between the atoms. Most metals' empty p shells aren't projected on, so their neighbours' counts and shares take in part of that weight.", "These states are calculated without spin–orbit coupling, which would split In 5p and Se 4p.", "The remaining notes are on the crystal's structure and ground state.", "r²SCAN puts Cu's and Ag's filled d levels too high, so such a compound's gap is typically 0.6 to 1.1 eV too narrow, and can close."], "structure": {"cell": {"a": 4.036, "c": 19.575}, "sites": [["Cu", "3a", 0, 0, 0], ["In", "3a", 0, 0, 0.4916], ["Se", "3a", 0, 0, 0.3625], ["S", "3a", 0, 0, 0.881]], "relaxed_in": "r²SCAN", "starting_structure": "a calculated one from the Alexandria database"}, "values": {"filled_shells": {"Cu 3d": {"electrons_per_atom": 9.7, "centre_eV": -2.27, "lower_mark_eV": -4.1, "upper_mark_eV": -1.2}, "In 5s": {"electrons_per_atom": 1.1, "centre_eV": -7.29, "lower_mark_eV": -13.3, "upper_mark_eV": -2.8}, "In 5p": {"electrons_per_atom": 1.5, "centre_eV": null, "lower_mark_eV": null, "upper_mark_eV": -2.7}, "Se 4p": {"electrons_per_atom": 4.8, "centre_eV": -3.85, "lower_mark_eV": -5.9, "upper_mark_eV": -1.0}, "S 3p": {"electrons_per_atom": 4.6, "centre_eV": -5.08, "lower_mark_eV": -7.3, "upper_mark_eV": -3.0}}, "states_at_the_fermi_level_per_eV_per_atom": 0.16, "mean_states_per_eV_per_atom_in_ranges_from_the_fermi_level": {"−1.5 to 0 eV": 0.48, "−0.3 to 0 eV": 0.18, "0 to 0.3 eV": 0.092, "0 to 1.5 eV": 0.28}, "shares_at_the_fermi_level_percent": {"Se 4p": 42, "Cu 3d": 35, "In 5s": 8, "S 3p": 6, "In 5p": 4, "the rest": 5}, "states_at_the_fermi_level_per_eV_per_atom_of_its_element": {"Cu 3d": 0.23, "In 5s": 0.051, "In 5p": 0.025, "Se 4p": 0.28, "S 3p": 0.038}}, "ground_state": {"method": "r²SCAN", "program": "our DFT code", "energy_above_hull_meV_per_atom": 79, "magnetic_order": "none"}, "notes_on_the_results": {"notes": ["Part of In 5p lies far down, among the s bands, which pull its lower mark down to −14.6 eV, and can pull its centre too, which comes out at −7.09 eV, so neither is given as a value.", "Within 1.5 eV of the Fermi level the density of states, per eV and atom and averaged over about 0.1 eV, is highest (1.11) at the lower end of that range. Within 1.5 eV of the Fermi level it is lowest (0.073) at +0.20 eV.", "The remaining notes are on the crystal's structure and ground state.", "Another structure of this formula, one from the Materials Project in space group I2_12_12_1, lies 74 meV per atom below the crystal."]}, "run_times": {"this_property": ["Our DFT code, r²SCAN single point with density of states (4 atoms, 10×10×10 k-mesh, 19×19×19 k-mesh for the density of states): 18 s on 16 vCPUs (AMD EPYC)."]}}